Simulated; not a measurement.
{"formula": "Na3Sc2TcO6", "space_group": "C2/m", "property": "refractive index and optical absorption", "method": {"name": "r²SCAN by independent particles, moved to HSE06's gap, without excitons, local fields, phonons or spin–orbit coupling", "program": "dft", "known_error": "We have no test on magnets, and in our tests on 54 other crystals with direct gaps over 1.2 eV, it missed the refractive index measured below the gap by 3% on average."}, "notes": ["The onsets share the error of HSE06's gap. In our one test on a magnet of a 4d or 5d metal HSE06's gap was about 2 eV wider than the measured one, and in 44 magnetic insulators of 3d metals it missed by 0.7 eV on average.", "The remaining notes are on the crystal's structure and ground state.", "r²SCAN can choose the wrong magnetic order, or give one to a crystal that really has none."], "caution": "Some of these results are doubtful; see the notes after them.", "values": {"refractive_index_at_long_wavelengths": 1.99, "electronic_permittivity": 3.97, "refractive_index_at_589_nm": 2.06, "refractive_index_at_589_nm_by_polarisation": {"nearly perpendicular to the ab plane": 1.9, "at 3° from a": 2.09, "along b": 2.17}, "birefringence_at_long_wavelengths": 0.221, "birefringence_at_589_nm": 0.272, "abbe_number": null, "onset_of_direct_absorption_at_1_per_μm_eV": 3.4, "onset_above_band_gap_eV": 1.25, "onset_of_direct_absorption_at_10_per_μm_eV": 3.94, "direct_absorption_at_589_nm_per_μm": 0, "efficiency_of_an_ideal_solar_cell_0.5_μm_thick_by_direct_absorption_percent": 4.2}, "structure": {"cell": {"a": 5.435, "b": 9.29, "c": 5.686, "beta": 107.85}, "sites": [["Na", "2a", 0, 0, 0], ["Na", "4g", 0, 0.3364, 0], ["Sc", "4h", 0, 0.1722, 0.5], ["Tc", "2d", 0, 0.5, 0.5], ["O", "4i", 0.2418, 0, 0.7007], ["O", "8j", 0.2425, 0.332, 0.713]], "relaxed_in": "r²SCAN", "starting_structure": "a calculated one from the Alexandria database"}, "ground_state": {"method": "r²SCAN", "program": "dft", "energy_above_hull_meV_per_atom": 66, "magnetic_order": "antiferromagnetic"}, "notes_on_the_results": {"notes": ["Every transition is moved up by 1.38 eV, which makes the least direct gap 2.19 eV, as in HSE06. The band gap in HSE06 is 2.15 eV, and without phonons nothing is absorbed between the two.", "The transition across r²SCAN's least direct gap is forbidden or nearly so: its Kane energy 2|p|²/m is under 0.01 eV. No transition at that point up to 3.0 eV higher has a mean Kane energy of 1 eV.", "Direct absorption that is under 1 per μm, but can still matter in a thick piece, begins at the least direct gap of 2.19 eV.", "Some polarisation reaches 1 per μm at 2.38 eV, but from 2.40 to 3.09 eV none does, and only at 3.55 eV do they all. The first polarisation lies along b and the last at 30° from c, 90° apart. In between, the strongest absorption falls back to 0.00 per μm, at 2.74 eV.", "Up to 9 eV, the mean ε₂, smoothed by 0.1 eV, has 5 peaks, of which the lowest in energy and the most prominent are 1.9 at 4.1 eV, 1.6 at 5.2 eV, 2.7 at 6.1 eV and 5.7 at 8.1 eV.", "The mean index rises by 0.0279 from 656 to 486 nm, for an Abbe number of 37.9, which doesn't count, since the crystal absorbs at or near those wavelengths.", "Sunlight (AM1.5G) offers 11.5 mA/cm² above the band gap of 2.15 eV, of which a film 500 nm thick on a mirror, with no reflection at its front, absorbs 2.5. With only the radiative loss of a perfect absorber with that gap, a film's efficiency would be 4.2%. That is as uncertain as the absorption near the edge.", "The shift exceeds the gap that it corrects, so the strength of the absorption near the edge is uncertain. Where that absorption is strong, the index is uncertain too, even at long wavelengths. In a magnet one shift for all transitions is crude, and those within an ion's own shell, which colour many such crystals, are missing.", "A weaker band lies below the main absorption, and the onset at 1 per μm may be either's.", "The remaining notes are on the crystal's structure and ground state.", "Without a U, the gap in r²SCAN of a compound with moments on an open d shell can be several times too narrow."]}, "run_times": {"this_property": ["HSE06 single point with band energies (24 atoms, 36 k-points, bands at 6 k-points, spin-polarised): 1.8 min on 16 vCPUs (Intel Xeon).", "r²SCAN single point with independent-particle optics (24 atoms, 147 k-points, 194 bands, k·p interpolation between the k-points, spin-polarised): 2.2 min on 16 vCPUs (Intel Xeon).", "r²SCAN single point with independent-particle optics (24 atoms, 147 k-points, 1 k-point for the optics, 60 empty bands, spin-polarised): 26 s on 16 vCPUs (AMD EPYC).", "Together these used 70 vCPU-minutes."]}}